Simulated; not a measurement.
{"formula": "Gd6MoO12", "space_group": "R-3", "property": "surface energy and band edges", "of": {"face": "(0 0 0 1)", "termination": "3 O, with 3 O at 0.40 Å and 3 Gd at 0.84 Å beneath it as cut"}, "method": {"name": "r²SCAN on a slab, with HSE06 for the band edges that are marked so", "program": "dft", "known_error": "Magnets with a gap are untested, and on ten faces of other crystals ionisation energies were on average 0.8 eV too low in r²SCAN and 0.4 eV off in HSE06, and up to 1.7 and 1.1 too low."}, "notes": ["The slab was started in the crystal's magnetic order, and no other was tried at the face.", "The band edges are the crystal's own, and leave out the face's states in the gap.", "The moments are sizes, for each element's outermost atoms, however deep those lie. Each is within a sphere whose radius is about 0.4 of its atom's shortest bond, so a change in that bond at the face changes the value by that alone.", "The cut breaks 14.2 Gd–O (2.32 to 2.43 Å) bonds per nm², for the two new faces together.", "The slab's atoms weren't shaken in DFT, so any distortion that orders the orbitals at the face may have been missed. In our tests with a U on six faces whose ions have a choice of orbitals, shaking lowered two surface energies, by 12 and 23%.", "The slab is bare and stoichiometric. A learned potential (PET-OMat, with Tb for Gd) chose its cut and starting positions, from which r²SCAN relaxed it, with its middle held. A reconstruction may have been missed.", "The remaining notes are on the crystal's structure and ground state.", "The gap in r²SCAN is typically 20 to 30% too narrow, by our tests.", "r²SCAN can choose the wrong magnetic order, or give one to a crystal that really has none."], "values": {"surface_energy_J_per_m2": 0.81, "ionisation_energy_eV": 5.97, "electron_affinity_eV": 3.55, "ionisation_energy_hse06_eV": 6.77, "electron_affinity_hse06_eV": 3.28, "gap_at_face_eV": 2.21, "filled_surface_states_above_valence_top_eV": 0.21, "tensile_surface_stress_averaged_over_directions_N_per_m": 1.5, "outer_atoms_move_out_from_slab_middle_A": {"O": -0.11}, "moment_within_spheres_of_topmost_atoms_μB": {"Gd": 6.82}, "their_moment_within_spheres_in_the_crystal_μB": {"Gd": 6.83}}, "structure": {"cell": {"a": 9.884, "c": 9.473}, "sites": [["Gd", "18f", 0.0445, 0.2563, 0.6447], ["Mo", "3a", 0, 0, 0], ["O", "18f", 0.0342, 0.2243, 0.4014], ["O", "18f", 0.0392, 0.1812, 0.8895]], "relaxed_in": "r²SCAN", "starting_structure": "a guess, made by putting other elements into another crystal's structure, and relaxing or resizing it with learned potentials", "slab": {"atoms": 114, "thickness_A": 18.9, "surface_cell": {"a": 9.88, "b": 9.88, "gamma": 60.0}}}, "ground_state": {"method": "r²SCAN", "program": "dft", "energy_above_hull_meV_per_atom": 0, "magnetic_order": "antiferromagnetic"}, "run_times": {"this_property": ["The learned potential PET-OMat, first guess at the structure, which DFT may not use (19 atoms): 15 s on 4 vCPUs (AMD EPYC).", "The learned potential PET-OMat, screening and relaxations of candidate slabs, 5 runs: from 15 s (at most 96 atoms) to 11 min (at most 96 atoms, 13 faces) on 16 vCPUs (AMD EPYC), summing to 21 min.", "r²SCAN relaxation in a fixed cell, 6 runs (spin-polarised, cell with vacuum): from 61 s (76 atoms, 4 k-points, 7 steps) to 10 min (171 atoms, 3 k-points, 9 steps) on 16 vCPUs (AMD EPYC), summing to 25 min.", "r²SCAN single point, 9 runs (spin-polarised, cell with vacuum): from 43 s (76 atoms, 4 k-points) to 6.1 min (171 atoms, 4 k-points) on 16 vCPUs (AMD EPYC), summing to 21 min.", "r²SCAN single point, 3 runs (19 atoms, spin-polarised): from 60 s (52 k-points) to 84 s (72 k-points) on 4 vCPUs (AMD EPYC), summing to 3.5 min.", "r²SCAN single point with band energies, 3 runs (spin-polarised, cell with vacuum): from 4.0 min (114 atoms, 9 k-points, bands at 6 k-points) to 13 min (171 atoms, 4 k-points, bands at 11 k-points) on 16 vCPUs (AMD EPYC), summing to 25 min.", "r²SCAN single point with band energies (19 atoms, 54 k-points, bands at 1 k-point, spin-polarised): 24 s on 4 vCPUs (AMD EPYC).", "HSE06 single point with band energies (19 atoms, 54 k-points, bands at 4 k-points, spin-polarised): 3.5 min on 16 vCPUs (Intel Xeon).", "HSE06 single point, 3 runs (spin-polarised, cell with vacuum): from 2.8 min (57 atoms, 4 k-points) to 8.2 min (114 atoms, 2 k-points) on 16 vCPUs (AMD EPYC), summing to 16 min.", "Together these used 30 vCPU-hours.", "These runs were for 3 cuts of its faces together."]}}